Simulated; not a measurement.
{"formula": "MgZnTe2", "space_group": "R3m", "property": "effective masses", "method": {"name": "r²SCAN+rVV10 without spin–orbit coupling or phonons, as the bare bands' conductivity masses, averaged over each edge's carriers at 300 K", "program": "The DFT code and BoltzTraP2 26.3.1", "known_error": "In our tests against HSE06 with spin–orbit coupling, r²SCAN's mean masses were 8% off for the electrons of 12 semiconductors and 13% off for the holes of nine, which were mostly too light."}, "notes": ["A carrier's mass is the harmonic mean over directions.", "The distance to the next band is the least at one k-point, among the states within 0.1 eV of the edge.", "Spin–orbit coupling on its heavy atoms can change the masses markedly.", "Spin–orbit coupling splits a degenerate valence top, and can make the holes' density-of-states mass lighter.", "The remaining notes are on the crystal's structure and ground state.", "The gap in r²SCAN+rVV10 is typically 20 to 30% too narrow, by our tests.", "With spin–orbit coupling a gap in r²SCAN+rVV10 is usually too narrow, so it needn't be nearer the real one than the gap without."], "caution": "The crystal's structure or ground state is in some doubt; see the notes after the results.", "structure": {"cell": {"a": 4.413, "c": 21.85}, "sites": [["Mg", "3a", 0, 0, 0], ["Zn", "3a", 0, 0, 0.4994], ["Te", "3a", 0, 0, 0.1277], ["Te", "3a", 0, 0, 0.6202]], "relaxed_in": "r²SCAN+rVV10", "starting_structure": "a calculated one from the Alexandria database"}, "values": {"electron_mass_mₑ": 0.15, "electron_masses_by_direction_mₑ": {"in the ab plane": 0.13, "along c": 0.24}, "electron_density_of_states_mass_mₑ": 0.15, "effective_density_of_conduction_states_at_300_K_per_cm3": 1.5e+18, "conduction_bottom_at": "Γ", "distance_to_the_next_conduction_band_eV": 1.61, "hole_mass_mₑ": 0.65, "hole_masses_by_direction_mₑ": {"in the ab plane": 0.5, "along c": 1.7}, "hole_density_of_states_mass_mₑ": 1.7, "effective_density_of_valence_states_at_300_K_per_cm3": 5.4e+19, "valence_top_at": "Γ", "distance_to_the_next_valence_band_eV": 0.0}, "ground_state": {"method": "r²SCAN+rVV10", "program": "dft", "energy_above_hull_meV_per_atom": 24, "magnetic_order": "none"}, "notes_on_the_results": {"notes": ["Two bands meet at the valence top.", "The remaining notes are on the crystal's structure and ground state.", "Another structure of this formula, one from Alexandria in space group I-42d, lies 9 meV per atom below the crystal."]}, "run_times": {"this_property": ["r²SCAN+rVV10 single point with band energies, 4 runs (4 atoms, 108 k-points): from 10 s (bands at 58 k-points) to 16 s (bands at 183 k-points) on 4 vCPUs (AMD EPYC), summing to 54 s.", "r²SCAN+rVV10 single point with band energies, 2 runs (4 atoms, 108 k-points, bands at 320 k-points): 7 s each on 16 vCPUs (AMD EPYC).", "BoltzTraP2, band interpolation and Boltzmann transport (4 atoms, 4 bands, 718 irreducible k-points): 30 s on 4 vCPUs (Intel Xeon).", "Together these used 9.3 vCPU-minutes."]}}